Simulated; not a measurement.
{"fragment": "MoCl5", "formula": "MoCl5", "face": "Mo(111)", "about": "Part of a network of reactions for the thermal atomic layer deposition of Mo on itself. The slab was cut from the crystal at rev-vdW-DF2's lattice (a = 3.149 Å), and is 9.7 Å thick, with its lowest 50% of atoms held. In rev-vdW-DF2 its surface energy is 8% above that of the lowest face that was tried, (110). In rev-vdW-DF2's tests of this slab with Cl, CO and an adatom, a finer k-mesh than the energies' moved an energy of adsorption by up to 0.03 eV (1.5%), a wider cell (where the site was the same) by 0.010 eV (0.6%), and more held layers by 0.06 eV (3.7%), where the percentages are of those energies' mean size.", "method": "Plane-wave PAW DFT. rev-vdW-DF2 made the structures and vibrations, from starts that learned potentials proposed, and r²SCAN+rVV10, optB88-vdW and RPBE are single points on those structures. optB88-vdW is close kin to rev-vdW-DF2, so their agreement shows little, and RPBE has no dispersion, so it binds large fragments too weakly. A star marks what is adsorbed. Each fragment is alone in its cell on a clean face, where a film that grows is crowded and rough. Energies are electronic, with no zero-point energy unless they say so. The slab is Mo84, with its lowest 42 atoms held, in a cell of 1.20 nm² by 27.5 Å, with a dipole correction. Its k-mesh is 2×2 shifted for structures and 3×3 shifted for energies, which are extrapolated from a Gaussian smearing of 0.2 eV. Each energy had a search for lower electronic states. rev-vdW-DF2's also tested for a magnet, and the other methods have spin only where it found one. Free molecules and solids were relaxed in rev-vdW-DF2 too, in cells and meshes of their own, and each method has one cutoff for them and the slab. Atoms count as bonded within 1.22 times the sum of their covalent radii plus 0.1 Å, and hollows of different stacking aren't told apart. Wavenumbers are with the slab held still, so by the reduced mass the stretch of a bond to one of its atoms is too low, by up to about half where that atom is much the lighter.", "search": "The learned potential PET-MAD relaxed 112 starts, which were made by bringing the free molecule down onto the face, and as that could put its centre on the slab, 72 more that were docked. It then tried 96 changes to the lowest. Another learned potential relaxed 144 more starts. DFT relaxed 3 of the proposed structures.", "known_errors": ["Against 9 binding energies of H, O and small molecules on Ru, Rh and Ir, derived from measurements, the mean absolute error was 0.33 eV (29% of the mean size) in rev-vdW-DF2, 0.49 (43%) in r²SCAN+rVV10, 0.33 (29%) in optB88-vdW and 0.29 (25%) in RPBE. In rev-vdW-DF2, all of them were too strong. RPBE's error is mostly that of NH₃ and two alkanes, which it binds too weakly or not at all. In rev-vdW-DF2, 7 differences between them of over 0.2 eV (0.61 on average) were 25% off, and 100% had the right sign. So rev-vdW-DF2 missed our pass mark (0.2 eV and 25%, with differences under 50% off and 85% right in sign). Trends between faces are barely tested. No measured case had a halogen, a precursor or a large ligand, or was on Mo or a compound.", "In all 26 whole reactions that were checked against tabulated enthalpies (of metal halides, carbonyls and RuO₄), all four methods put the way from the gaseous precursor to the film too far uphill, by a mean 1.6 to 1.9 eV a molecule (47% to 57% of the mean size). Their spread doesn't show this error, and how it's shared among the steps is unknown.", "A random 75 early fragments were searched again, about three times as hard and from another seed. In rev-vdW-DF2 that found a state over 0.1 eV lower (3% of a mean formation energy) in 6 of them, by at most 0.8 eV. The larger ones among them had had about 50 to 65 starts on PET-MAD, where later ones have 112."], "first_starts_that_became_something_else_on_PET-MAD": {"MoCl2* + 3 Cl*": 42, "MoCl3* + 2 Cl*": 37, "MoCl* + 4 Cl*": 16, "MoCl4* + Cl*": 2}, "adsorption_energy_eV": {"reaction": "MoCl5(g) → MoCl5*", "unpaired_electrons_in_the_gas": 1, "rev-vdW-DF2": -6.95, "r²SCAN+rVV10": -7.53, "optB88-vdW": -6.86, "RPBE": -4.98, "range": "2.55 eV, 39% of their mean size (0.67 eV without RPBE)", "signs": "agree"}, "formation_energy_eV": {"reaction": "Mo(solid) + 5 HCl(g) → MoCl5* + 2.5 H2(g)", "rev-vdW-DF2": -7.62, "r²SCAN+rVV10": -8.3, "optB88-vdW": -7.88, "RPBE": -5.47, "range": "2.83 eV, 39% of their mean size (0.68 eV without RPBE)", "signs": "agree"}, "desorption": {"about": "Whole, by detailed balance with an ideal gas, assuming that every collision sticks with no barrier, on 15 sites a nm². It may react sooner. The adsorbate's atoms vibrate harmonically on a rigid slab, with imaginary modes and those under 50 cm⁻¹ raised to that, which understates the entropy of what is loosely bound.", "°C": [200, 300, 400], "rev-vdW-DF2_zero_point_change_on_adsorbing_eV": 0.02, "free_energy_of_adsorption_at_10_Pa_eV": {"rev-vdW-DF2": [-5.49, -5.2, -4.91], "r²SCAN+rVV10": [-6.07, -5.78, -5.49], "optB88-vdW": [-5.4, -5.11, -4.82], "RPBE": [-3.52, -3.23, -2.95]}, "log10_rate_constant_per_s": {"rev-vdW-DF2": [-54.8, -42.1, -33.2], "r²SCAN+rVV10": [-61.0, -47.2, -37.5], "optB88-vdW": [-53.8, -41.3, -32.5], "RPBE": [-33.8, -24.8, -18.4], "range": [27.2, 22.4, 19.1], "range_without_RPBE": [7.2, 5.9, 5.0]}}, "in_rev-vdW-DF2": {"bonded": "Mo to 6 Mo; Cl to 2 Mo (×2); Cl to 1 Mo (×2)", "bonds_to_the_slab_Å": {"Mo1–Mo(s)": [2.82, 3.03, 3.04, 3.12, 3.23, 3.31], "Cl2–Mo(s)": [2.47, 2.54], "Cl4–Mo(s)": [2.36], "Cl5–Mo(s)": [2.48, 2.54], "Cl6–Mo(s)": [2.35]}, "own_bonds_Å": {"Mo1–Cl2": 2.62, "Mo1–Cl3": 2.42, "Mo1–Cl4": 2.51, "Mo1–Cl5": 2.6, "Mo1–Cl6": 2.51}, "bader_charge_e": -1.73, "bader_charges_e": {"Mo1": 0.97, "Cl2": -0.56, "Cl3": -0.52, "Cl4": -0.53, "Cl5": -0.56, "Cl6": -0.52}, "work_function_eV": {"clean": 4.27, "with_it": 5.19}, "d_band_centre_of_the_bonded_atoms_when_clean_eV": -0.16, "largest_move_of_a_slab_atom_Å": 0.15, "wavenumbers_cm-1": "31 43 77 93 113 135 141 154 157 158 164 215 219 260 265 291 293 304", "structure_Å": "Mo1 0.00 0.00 1.51; Cl2 1.24 2.30 1.70; Cl3 -0.16 0.59 3.85; Cl4 2.12 -1.01 2.38; Cl5 -2.34 1.12 1.70; Cl6 -1.16 -2.03 2.42; Mo(s) 0.11 -0.15 -1.53; Mo(s) -2.39 0.31 -0.63; Mo(s) 1.80 1.76 -0.64; Mo(s) -1.57 -2.19 0.11; Mo(s) -0.75 2.34 0.13; Mo(s) 2.69 -0.71 0.11"}, "doubts": ["Some of these results are doubtful; see the notes after them."], "notes_on_the_results": {"doubts": ["In DFT 2 of its 3 starts didn't stay whole, and the lowest of those became MoCl* + 4 Cl*, so this minimum may be a high and short-lived one, whose energy is no guide to how strongly the face binds it."]}, "run_times": ["a search for a fragment's poses with the learned potential PET-MAD (90 atoms): 854 s on 16 vCPUs (Intel Xeon).", "relaxations with a learned potential, and not DFT (90 atoms): 30 s on one shared H100.", "rev-vdW-DF2 relaxation of a slab, 4 runs (84 to 90 atoms): 71 to 662 s each on 16 vCPUs (AMD EPYC, Intel Xeon).", "rev-vdW-DF2 single point on a slab, with a search for lower electronic states, 3 runs (84 to 90 atoms): 73 to 678 s each on 16 vCPUs (AMD EPYC, Intel Xeon).", "r²SCAN+rVV10 single point on a slab, with a search for lower electronic states, 2 runs (84 to 90 atoms): 220 to 507 s each on 16 vCPUs (AMD EPYC, Intel Xeon).", "optB88-vdW single point on a slab, with a search for lower electronic states, 2 runs (84 to 90 atoms): 70 to 74 s each on 16 vCPUs (AMD EPYC).", "RPBE single point on a slab, with a search for lower electronic states, 2 runs (84 to 90 atoms): 79 to 80 s each on 16 vCPUs (AMD EPYC).", "rev-vdW-DF2 force constants of an adsorbate by finite differences in the DFT code (90 atoms): 1,457 s on 16 vCPUs (Intel Xeon)."]}